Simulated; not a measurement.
{"formula": "Cr2Al", "space_group": "P-3m1", "property": "plasma frequency and Fermi velocity", "method": {"name": "r²SCAN", "program": "The DFT code and BoltzTraP2 26.3.1", "known_error": "In our tests on 28 metals, its plasma frequencies missed the measured ones by 13% in the median and were mostly too high, most of all in the magnets Fe and FeSn, at 1.7 and 2.6 times the measured."}, "notes": ["BoltzTraP2 interpolated the bands from 724 irreducible k-points. The sums over the Fermi surface are at 300 K, without spin–orbit coupling. The plasma frequency is Drude's, unscreened. All electrons are taken to have one mean free path λ, which isn't calculated. Correlations that make electrons heavier are left out.", "These are the figures of the magnetic order that is given, and can change much with that order.", "The remaining notes are on the crystal's structure and ground state.", "r²SCAN puts the magnetic metals Cr, Fe and Co too low in energy beside many of their compounds, so one that has been made can seem unstable, most of all where that element is among its competing phases.", "r²SCAN can give a metal moments that are too large, or that the real one lacks, and can choose the wrong order.", "r²SCAN's large moments on Cr made several metals' volumes over 5% too large in our tests."], "caution": "Some of these results are doubtful; see the notes after them.", "structure": {"cell": {"a": 4.226, "c": 2.61}, "sites": [["Cr", "2d", "1/3", "2/3", 0.3706], ["Al", "1a", 0, 0, 0]], "relaxed_in": "r²SCAN", "starting_structure": "a calculated one from the Alexandria database"}, "values": {"plasma_frequency_eV": 0.63, "rms_fermi_velocity_1e5_m_per_s": 2.16, "resistivity_times_mean_free_path_1e-16_ohm_m2": 306, "lowest_plasma_frequency_eV": 0.62, "highest_plasma_frequency_eV": 0.63, "resistivity_times_mean_free_path_along_best_axis_1e-16_ohm_m2": 287, "resistivity_times_mean_free_path_along_worst_axis_1e-16_ohm_m2": 353}, "ground_state": {"method": "r²SCAN", "program": "dft", "energy_above_hull_meV_per_atom": 8, "magnetic_order": "antiferromagnetic"}, "notes_on_the_results": {"notes": ["The plasma frequency is 0.63 eV in the ab plane and 0.62 along c, with a root mean square of 0.63. On their own k-mesh, these sums have 0.043 states per eV and atom at the Fermi level.", "The resistivity times λ is 287 × 10⁻¹⁶ Ω m² in the ab plane and 353 along c, with a harmonic mean of 306.", "In this method it has few carriers, whose number rests on a slight overlap of the bands, so these figures are only rough."]}, "run_times": {"this_property": ["r²SCAN single point with band energies, 5 runs (6 atoms, 1,152 k-points, spin-polarised): from 6 s (bands at 306 k-points) to 11 s (bands at 320 k-points) on 16 vCPUs, summing to 38 s.", "BoltzTraP2, band interpolation and Boltzmann transport, 3 runs (6 atoms, 8 bands): from 4 s (101 irreducible k-points) to 6 s (724 irreducible k-points) on 4 vCPUs (Intel Xeon), summing to 14 s.", "Together these used 11 vCPU-minutes."]}}